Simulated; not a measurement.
{"material": "amorphous SiO₂/largely crystalline HfO₂ with an oxide layer of Y", "family": "dipole layers between amorphous silica and largely crystalline hafnia", "design": {"dopant": "Y", "codopant": null, "share": 50}, "added_cations_1e14_per_cm2": {"Y": 7.26}, "method": "Learned potentials made this structure. NEP89 quenched the two films, and PET-MAD relaxed them, and then, with every mass set to 25 u, melted the middle of the stack at 5000 K, held it at 3200 K for 4.5 ps, cooled it to 1400 K in 9 ps and then to 100 K, and relaxed it. r²SCAN at 500 eV (PAW, Γ point, dipole correction) then relaxed it for up to 12 steps, towards 0.12 eV/Å. Atoms tagged 0 stayed where the potentials put them, and those tagged 2 moved as one body. The undoped stacks' and crystalline oxides' values were calculated beforehand in the DFT code, with the same PAW files. A threshold shift is the vacuum step of a blank, which is the same stack with a layer of HfO₂, less this stack's.", "check_against_measurements": "This method missed its check: for six elements, differences between mean shifts were 0.32 V off, where 0.25 was allowed and predicting no change gives 0.44. That supports a large change's direction, and not its size. The other quantities are unchecked. Measured with Y alone, in other stacks: −0.14 V for 0.1 nm of its oxide, and −0.22 V for 0.7 nm (Zheng et al., IEEE Transactions on Electron Devices, 2022).", "limits": "There is no silicon channel, gate metal or fixed charge, and the layer was put at the interface by hand. The potentials have no explicit long-range electrostatics. PET-MAD's energies favour large dipoles more than r²SCAN's do, so it probably exaggerates differences between layers. The slab's free faces can set its gap. The melt's height is fixed by an assumed volume for each oxide, which the added thickness mostly repeats.", "note": "This is one small glass. Its step scatters from glass to glass by 0.6 to 1.2 V, depending on the layer, so only the mean of many is a prediction. A state's shares are as the DFT code divides it among the atoms, and another division would give other shares.", "zero_of_the_shifts": "The blank only adds HfO₂ to HfO₂, which should shift nothing, yet its vacuum step lies 0.26 ± 0.05 V from that of the stack with no layer, for an unknown cause. So the zero of these shifts is unsure by about that much, and those from the blank were mostly more negative than the measured ones.", "threshold_shift_of_all_cells_V": {"mean": -0.468, "standard_error": 0.07, "cells": 128, "mean_from_the_stack_with_no_layer": -0.203}, "r2SCAN": {"vacuum_step_hafnia_less_silica_eV": -0.537, "slab_gap_eV": 4.213, "highest_filled_state_shares": {"Si": 0.01, "O": 0.95, "Hf": 0.03, "Y": 0.02}, "lowest_empty_state_shares": {"Si": 0.0, "O": 0.41, "Hf": 0.57, "Y": 0.01}, "threshold_shift_V": -0.084, "largest_force_left_eV_per_angstrom": 0.187, "dopants": {"Y": {"effective_coordination_number": 5.34, "oxygen_bond_angstrom": 2.276, "share_of_its_oxygens_on_Si": 0.62, "share_of_its_oxygens_on_Hf": 0.51}}, "Si_O_Si_bridges": 38, "oxygens_on_one_Si": 20, "O_O_bonds": 0}, "structure_from_the_learned_potentials": {"cell_angstrom": [10.5, 10.5, 29.0], "elements": "Si O O Si Si O O O O Si O O O Si O Si O Si O O O O Si O Si Si Si Si O O Si O O O Si Si Si Si O O O O Si O O O Si O O O O O O O O Si O O O O O O O O O Si O Si O Si O Si O O O Hf O O Hf O Hf Hf Hf O O Hf Hf O Hf O O O Hf O Hf O O O O O Hf Hf O O Hf O Hf O O O O O O Hf Hf O O Hf O O O O O Hf O Hf O O O Hf O Hf O O O Hf Hf O O Hf O O O O Y O Y O O Y O O O O Y O Y O O Y Y Y O O", "tags": "01111010111010101101110001110011001101001000010100111111110111100010000121221121212121122221121111212221221111211112212212112222221221121211212111111111111111111111", "positions_angstrom": [[6.169, 8.598, 8.393], [9.779, 0.56, 12.097], [9.771, 2.577, 10.347], [8.667, 9.443, 9.716], [7.16, 2.704, 13.868], [3.147, 6.063, 6.634], [1.646, 4.338, 11.319], [7.966, 6.501, 5.89], [3.668, 6.234, 10.715], [3.317, 9.031, 14.239], [7.848, 9.626, 11.105], [3.481, 0.656, 8.054], [5.964, 5.607, 11.378], [1.668, 5.991, 7.324], [6.071, 7.984, 12.332], [1.436, 3.488, 6.025], [10.077, 3.993, 15.633], [0.353, 2.822, 14.756], [7.749, 8.847, 8.584], [4.218, 5.008, 13.261], [5.219, 0.934, 10.068], [2.675, 8.808, 10.361], [9.06, 3.06, 6.37], [9.16, 4.525, 7.015], [2.323, 1.757, 8.241], [9.581, 2.214, 11.983], [4.434, 5.158, 11.665], [2.496, 7.229, 10.221], [2.502, 4.258, 5.012], [5.231, 5.897, 5.234], [9.294, 6.836, 9.811], [8.12, 2.615, 12.517], [0.892, 1.212, 8.763], [1.892, 6.64, 8.804], [6.361, 7.146, 11.011], [0.632, 5.549, 11.696], [6.396, 6.218, 6.378], [8.63, 9.9, 12.566], [6.425, 4.864, 7.315], [9.197, 1.808, 7.404], [1.744, 9.068, 13.783], [5.918, 7.503, 7.233], [6.14, 3.351, 6.738], [2.119, 2.193, 6.689], [5.834, 2.175, 7.808], [2.687, 2.901, 9.301], [3.899, 4.96, 5.661], [5.614, 8.036, 9.819], [10.445, 3.09, 5.43], [4.702, 3.563, 5.989], [7.368, 10.411, 13.353], [2.475, 1.862, 11.916], [10.057, 5.596, 10.461], [0.092, 2.804, 13.122], [1.376, 7.019, 11.437], [2.636, 3.091, 10.902], [5.768, 1.989, 13.355], [9.14, 0.373, 9.342], [7.493, 2.953, 5.855], [4.157, 3.639, 11.192], [7.87, 6.921, 10.517], [9.909, 8.401, 10.044], [1.935, 3.194, 15.107], [9.209, 6.753, 8.222], [0.376, 6.528, 6.403], [5.028, 0.92, 8.472], [6.477, 1.168, 19.521], [9.854, 1.72, 8.886], [5.696, 10.062, 7.972], [9.309, 6.097, 6.773], [1.32, 4.409, 7.384], [4.003, 9.593, 17.272], [7.295, 10.219, 22.171], [6.367, 6.246, 16.281], [2.041, 2.483, 23.936], [5.546, 3.855, 22.461], [6.464, 8.603, 15.041], [4.125, 2.638, 18.868], [3.797, 6.438, 23.564], [2.078, 3.78, 20.357], [2.045, 3.853, 22.463], [3.165, 2.346, 17.162], [9.044, 9.105, 22.464], [2.402, 6.269, 19.858], [5.548, 5.293, 23.987], [7.106, 9.834, 19.216], [0.325, 6.565, 19.813], [7.294, 7.693, 21.979], [0.297, 6.44, 23.564], [0.292, 7.692, 21.979], [9.045, 7.734, 23.937], [5.646, 3.921, 20.398], [0.302, 9.984, 19.741], [5.547, 0.043, 23.986], [1.248, 4.786, 16.796], [3.584, 9.708, 15.718], [1.408, 6.464, 15.948], [10.0, 0.968, 18.609], [2.042, 7.733, 23.939], [4.21, 10.138, 13.392], [2.044, 9.104, 22.465], [7.297, 6.44, 23.563], [3.79, 7.692, 21.98], [9.635, 8.728, 12.97], [0.295, 1.19, 23.561], [0.295, 10.218, 22.173], [0.497, 2.727, 19.575], [3.548, 8.229, 17.934], [2.205, 9.159, 20.399], [1.238, 2.715, 17.69], [0.291, 2.441, 21.977], [5.018, 6.287, 19.787], [0.246, 8.228, 18.822], [7.308, 2.998, 19.568], [7.128, 6.275, 19.98], [9.045, 0.043, 23.987], [3.788, 2.441, 21.978], [7.361, 7.939, 16.618], [0.297, 4.969, 22.174], [2.046, 0.042, 23.988], [7.633, 1.789, 15.185], [5.542, 2.485, 23.932], [8.073, 2.718, 17.658], [3.695, 7.798, 19.833], [2.048, 5.292, 23.988], [3.796, 1.191, 23.562], [9.042, 2.485, 23.933], [3.795, 4.968, 22.173], [5.543, 7.734, 23.935], [9.045, 3.855, 22.461], [0.225, 5.054, 18.488], [7.296, 1.191, 23.56], [3.794, 10.217, 22.174], [8.926, 6.92, 15.96], [7.324, 4.889, 18.624], [5.544, 9.105, 22.462], [3.78, 4.593, 19.507], [7.291, 2.444, 21.976], [8.88, 9.598, 20.33], [9.004, 1.219, 16.795], [9.046, 5.293, 23.987], [5.62, 9.803, 17.385], [7.296, 4.97, 22.171], [5.321, 9.266, 20.264], [5.671, 6.604, 14.203], [8.111, 9.985, 17.27], [3.736, 2.789, 13.664], [9.132, 3.334, 20.31], [7.023, 4.22, 14.421], [5.656, 10.269, 11.782], [10.423, 1.391, 15.39], [3.819, 7.542, 14.21], [1.594, 1.111, 20.077], [7.211, 7.805, 18.718], [3.821, 0.874, 20.112], [3.266, 0.384, 17.957], [0.101, 7.288, 14.547], [4.361, 1.968, 15.645], [3.18, 4.508, 17.521], [1.1, 9.421, 11.771], [5.876, 0.241, 15.104], [7.973, 4.724, 16.407], [0.055, 5.657, 13.155], [9.02, 6.244, 20.47]]}, "structure_after_r2SCAN": {"cell_angstrom": [10.5, 10.5, 29.0], "elements": "Si O O Si Si O O O O Si O O O Si O Si O Si O O O O Si O Si Si Si Si O O Si O O O Si Si Si Si O O O O Si O O O Si O O O O O O O O Si O O O O O O O O O Si O Si O Si O Si O O O Hf O O Hf O Hf Hf Hf O O Hf Hf O Hf O O O Hf O Hf O O O O O Hf Hf O O Hf O Hf O O O O O O Hf Hf O O Hf O O O O O Hf O Hf O O O Hf O Hf O O O Hf Hf O O Hf O O O O Y O Y O O Y O O O O Y O Y O O Y Y Y O O", "tags": "01111010111010101101110001110011001101001000010100111111110111100010000121221121212121122221121111212221221111211112212212112222221221121211212111111111111111111111", "positions_angstrom": [[6.169, 8.598, 8.393], [9.504, 0.798, 12.021], [9.672, 2.672, 10.239], [8.671, 9.42, 9.718], [7.06, 3.066, 13.783], [3.147, 6.063, 6.634], [1.536, 4.284, 11.338], [7.966, 6.501, 5.89], [3.606, 6.228, 10.668], [3.19, 9.293, 14.04], [7.756, 9.619, 11.032], [3.481, 0.656, 8.054], [5.868, 5.404, 11.036], [1.668, 5.991, 7.324], [6.038, 7.718, 12.279], [1.436, 3.488, 6.025], [9.925, 4.174, 15.468], [0.214, 3.005, 14.629], [7.749, 8.847, 8.584], [4.208, 5.106, 13.17], [5.174, 0.898, 10.069], [2.642, 8.85, 10.421], [9.06, 3.06, 6.37], [9.16, 4.525, 7.015], [2.323, 1.757, 8.241], [9.388, 2.434, 11.889], [4.363, 5.115, 11.565], [2.42, 7.262, 10.261], [2.502, 4.258, 5.012], [5.231, 5.897, 5.234], [9.287, 6.818, 9.804], [7.976, 2.992, 12.393], [0.892, 1.212, 8.763], [1.892, 6.64, 8.804], [6.329, 6.951, 10.919], [0.56, 5.551, 11.672], [6.396, 6.218, 6.378], [8.432, 10.096, 12.484], [6.425, 4.864, 7.315], [9.197, 1.808, 7.404], [1.633, 9.394, 13.564], [5.918, 7.503, 7.233], [6.14, 3.351, 6.738], [2.119, 2.193, 6.689], [5.834, 2.175, 7.808], [2.667, 2.97, 9.224], [3.899, 4.96, 5.661], [5.612, 8.03, 9.821], [10.445, 3.09, 5.43], [4.702, 3.563, 5.989], [7.066, 10.575, 13.125], [2.12, 1.674, 11.595], [10.044, 5.552, 10.395], [-0.031, 2.94, 13.004], [1.331, 6.976, 11.444], [2.453, 3.049, 10.821], [5.648, 2.389, 13.376], [9.231, 0.327, 9.361], [7.493, 2.953, 5.855], [3.946, 3.552, 11.282], [7.848, 6.837, 10.477], [9.88, 8.368, 10.063], [1.792, 3.396, 14.971], [9.209, 6.753, 8.222], [0.376, 6.528, 6.403], [5.028, 0.92, 8.472], [6.169, 1.468, 19.33], [9.854, 1.72, 8.886], [5.696, 10.062, 7.972], [9.309, 6.097, 6.773], [1.32, 4.409, 7.384], [3.758, 9.899, 17.077], [6.986, 10.5, 21.948], [6.327, 6.533, 16.249], [1.733, 2.765, 23.714], [5.237, 4.136, 22.239], [6.25, 8.837, 14.927], [3.79, 2.885, 18.706], [3.488, 6.72, 23.342], [1.732, 4.089, 20.13], [1.736, 4.135, 22.241], [2.878, 2.599, 16.989], [8.736, 9.387, 22.241], [2.094, 6.534, 19.571], [5.239, 5.575, 23.765], [6.784, 10.148, 18.991], [0.013, 6.825, 19.531], [6.985, 7.975, 21.757], [-0.012, 6.722, 23.342], [-0.016, 7.974, 21.757], [8.736, 8.016, 23.714], [5.319, 4.158, 20.191], [0.011, 10.221, 19.553], [5.238, 0.325, 23.764], [1.048, 5.091, 16.58], [3.428, 9.97, 15.505], [1.324, 6.72, 15.688], [9.759, 1.22, 18.441], [1.734, 8.015, 23.716], [4.086, 10.403, 13.188], [1.736, 9.386, 22.243], [6.988, 6.721, 23.341], [3.481, 7.974, 21.758], [9.483, 9.023, 12.97], [-0.013, 1.472, 23.339], [-0.014, 10.499, 21.951], [0.217, 2.915, 19.431], [3.341, 8.508, 17.712], [1.91, 9.396, 20.175], [0.964, 3.039, 17.556], [-0.017, 2.723, 21.755], [4.737, 6.555, 19.6], [-0.07, 8.506, 18.582], [7.028, 3.29, 19.382], [6.853, 6.638, 19.778], [8.736, 0.325, 23.765], [3.48, 2.723, 21.755], [7.327, 8.24, 16.411], [-0.012, 5.251, 21.952], [1.737, 0.324, 23.765], [7.581, 2.029, 14.979], [5.234, 2.766, 23.71], [7.863, 2.995, 17.495], [3.398, 8.051, 19.607], [1.739, 5.573, 23.766], [3.487, 1.472, 23.34], [8.734, 2.766, 23.71], [3.487, 5.25, 21.951], [5.234, 8.016, 23.713], [8.737, 4.137, 22.239], [-0.234, 5.514, 18.048], [6.987, 1.473, 23.338], [3.486, 10.499, 21.951], [8.861, 7.229, 15.717], [7.055, 5.172, 18.51], [5.236, 9.387, 22.24], [3.491, 4.85, 19.325], [6.982, 2.726, 21.754], [8.583, 9.884, 20.118], [8.828, 1.514, 16.62], [8.738, 5.575, 23.765], [5.344, 10.198, 17.251], [6.988, 5.252, 21.949], [5.029, 9.54, 20.042], [5.462, 6.736, 14.254], [7.853, 10.316, 17.022], [3.613, 2.913, 13.597], [8.86, 3.619, 20.105], [6.973, 4.556, 14.395], [5.456, 9.914, 11.58], [10.328, 1.572, 15.278], [3.668, 7.802, 13.953], [1.328, 1.346, 19.94], [6.991, 8.128, 18.493], [3.546, 1.113, 19.903], [2.915, 0.634, 17.742], [0.023, 7.517, 14.256], [4.171, 2.161, 15.555], [2.949, 4.77, 17.329], [1.172, 10.057, 11.625], [5.758, 0.522, 14.948], [7.95, 5.06, 16.386], [-0.106, 5.7, 13.087], [8.742, 6.533, 20.277]]}, "run_times": ["melt and quench of 2 cells with the learned potential PET-MAD, 64 runs (164 atoms): 2,638 to 8,267 s each on 4 vCPUs (AMD EPYC, Intel Xeon).", "r²SCAN relaxation, 128 runs (164 atoms): 107 to 719 s each on 16 vCPUs (AMD EPYC, Intel Xeon).", "HSE06 single point, 4 runs (164 atoms): 399 to 619 s each on 16 vCPUs (AMD EPYC, Intel Xeon)."]}